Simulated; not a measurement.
{"formula": "LaAcO2(O2)", "space_group": "Cm", "property": "refractive index and optical absorption", "method": {"name": "r²SCAN by independent particles, moved to HSE06's gap, without excitons, local fields, phonons or spin–orbit coupling", "program": "dft", "known_error": "In our tests on 54 crystals with direct gaps over 1.2 eV, it missed the refractive index measured below the gap by 3% on average, while Abbe numbers were about a quarter too high, and absorption near the edge was often only half the measured."}, "notes": ["r²SCAN misplaces the f levels of La, so the transitions from or to them are unreliable.", "Coordinates of k are in the reciprocal axes of the conventional cell.", "The remaining notes are on the crystal's structure and ground state.", "The gap in r²SCAN is typically 20 to 30% too narrow, by our tests."], "caution": "Some of these results are doubtful; see the notes after them.", "values": {"refractive_index_at_long_wavelengths": 1.93, "electronic_permittivity": 3.72, "refractive_index_at_589_nm": 1.96, "refractive_index_at_589_nm_by_polarisation": {"at 46° from c": 1.93, "along b": 1.93, "at 39° from a": 2.02}, "birefringence_at_long_wavelengths": 0.086, "birefringence_at_589_nm": 0.093, "abbe_number": 44, "onset_of_direct_absorption_at_1_per_μm_eV": 5.48, "onset_above_band_gap_eV": 0.23, "onset_of_direct_absorption_at_10_per_μm_eV": 6.03, "direct_absorption_at_589_nm_per_μm": 0, "efficiency_of_an_ideal_solar_cell_0.5_μm_thick_by_direct_absorption_percent": 0.0}, "structure": {"cell": {"a": 6.935, "b": 4.206, "c": 6.79, "beta": 97.61}, "sites": [["La", "2a", 0, 0, 0], ["Ac", "2a", 0.4005, 0, 0.4638], ["O", "2a", 0.0447, 0, 0.3603], ["O", "2a", 0.3527, 0, 0.0852], ["O", "2a", 0.6299, 0, 0.81], ["O", "2a", 0.7724, 0, 0.6644]], "relaxed_in": "r²SCAN", "starting_structure": "a calculated one from the Alexandria database"}, "ground_state": {"method": "r²SCAN", "program": "dft", "energy_above_hull_meV_per_atom": 8, "magnetic_order": "none"}, "notes_on_the_results": {"notes": ["Every transition is moved up by 1.31 eV, which makes the least direct gap 5.46 eV, as in HSE06. The band gap in HSE06 is 5.25 eV, and without phonons nothing is absorbed between the two.", "The transition across r²SCAN's least direct gap, at a point near k = (0.34, 0, −0.14), is weak: its Kane energy 2|p|²/m is 0.17 eV, as a mean over polarisations. The first transition at that point whose mean Kane energy is 1 eV or more lies 0.77 eV higher.", "Some polarisation reaches 1 per μm at 5.46 eV, and at 5.86 eV all of them do, a spread of 0.40 eV. The first polarisation lies along b and the last at 46° from a, 90° apart.", "Up to 12 eV, the mean ε₂, smoothed by 0.1 eV, has peaks of 4.6 at 7.2 eV and 9.4 at 11.1 eV.", "Spin–orbit coupling, which is left out, narrows the least direct gap by 0.09 eV, and may move the onsets by as much.", "The onsets share the error of HSE06's gap. In our tests on crystals other than halides to which it gave 4 to 6 eV, HSE06 missed 14 measured band gaps by 0.4 eV on average, nearly always too narrow, and 28 edges of absorption by as much, either way."]}, "run_times": {"this_property": ["HSE06 single point with band energies (6 atoms, 63 k-points, bands at 11 k-points): 8 s on 16 vCPUs (AMD EPYC).", "r²SCAN single point with independent-particle optics, 2 runs (6 atoms, 180 k-points): 17 s (1 k-point for the optics, 36 empty bands) and 4.9 min (45 empty bands, k·p interpolation between the k-points) on 4 vCPUs (Intel Xeon).", "Together these used 23 vCPU-minutes."]}}